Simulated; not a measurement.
{"formula": "BaMgO2", "space_group": "Cmcm", "property": "point defect", "of": {"defect": "Mg vacancy"}, "method": {"name": "r²SCAN supercell at one k-point, searched from several starting structures in PBEsol, corrected for its size, and set against HSE06's band edges", "program": "VASP 6.6.1, with our DFT code for the band edges and the permittivity, and pydefect 0.10.1 for the correction", "known_error": "This sort of defect wasn't checked systematically, but donors' levels deeper than 0.1 eV were 0.4 eV from measured ones on average, and anion vacancies' 0.6 eV, and localised holes were up to 0.8 eV too deep; formation energies were 0.5 eV off for Schottky and Frenkel pairs, nearly all in halides, and a like calculation of neutral oxygen vacancies was 0.8 eV off."}, "notes": ["Charges from +4 to −2 were calculated, in a supercell of 48 atoms whose images lie 10.0 Å apart. There, at one mean-value k-point, away from Γ, VASP relaxed 40 defect structures with PBEsol, and then, with r²SCAN, the best at each charge that the defect held. A relaxation stops, often at its first step in the second functional, once it is predicted to gain under 4 meV more in the first or 8 meV in the second, and that gain is counted. One that runs out of steps may have up to 50 meV left. The size correction (after Kumagai and Oba) uses a static permittivity of 13 to 21 by axis.", "At a charge of 0 or above, the vacancy's holes can bond the anions around it in many ways. So further starting structures brought those anions together, or moved one towards the empty site. The most promising new structures, if any, were also relaxed in r²SCAN, and count where it finds them clearly lower. A still lower one isn't ruled out.", "The remaining notes are on the crystal's structure and ground state.", "The gap in r²SCAN is typically 20 to 30% too narrow, by our tests."], "caution": "Some of these results are doubtful; see the notes after them.", "values": {"host_band_gap_eV": 4.68, "stable_charges": null, "transition_levels": [{"charges": "+2/+1", "above_valence_band_eV": 0.67, "below_conduction_band_eV": 4.02}, {"charges": "+1/0", "above_valence_band_eV": null, "below_conduction_band_eV": null}, {"charges": "0/-1", "above_valence_band_eV": null, "below_conduction_band_eV": null}, {"charges": "-1/-2", "above_valence_band_eV": 1.58, "below_conduction_band_eV": 3.1, "kind": "hole localised at the defect"}], "formation_energy_with_fermi_level_at_valence_band_top_eV": {"+4": 1.91, "+3": 1.69, "+2": 1.66, "+1": 2.32, "0": null, "-1": 3.88, "-2": 5.47}, "formation_energy_with_fermi_level_in_mid_gap_eV": 0.78, "growth_for_these_energies": {"favours_the_defect": "most", "chemical_potentials_from_elements_at_0_K_eV": {"Mg": -4.85}, "in_equilibrium_with": ["the phases into which the crystal would decompose, in its place", "O₂ gas at 1000 K and 1 bar", "solid MgO from the Materials Project"]}, "opposite_growth": {"chemical_potentials_from_elements_at_0_K_eV": {"Mg": -0.49}, "in_equilibrium_with": ["the phases into which the crystal would decompose, in its place", "solid BaO from the Materials Project", "solid MgO from the Materials Project", "solid Ba₂O from our own calculations"], "adds_to_formation_energy_eV": 4.36}, "unpaired_electrons": {"+2": 2, "+1": 1, "0": 0, "-1": 1, "-2": 0}, "capture_of_a_carrier": {"charge_before": -1, "captures": "electron", "zero_phonon_line_eV": 3.1, "relaxation_energy_eV": 0.88, "mean_phonon_energy_meV": 41, "huang_rhys_factor": 21.4, "classical_barrier_to_nonradiative_capture_eV": 1.39, "emission_peak_if_radiative_eV": 2.22, "emission_width_at_300_K_eV": 0.55}}, "structure": {"cell": {"a": 3.484, "b": 12.075, "c": 5.985}, "sites": [["Ba", "4c", 0, 0.3717, 0.25], ["Mg", "4c", 0, 0.1039, 0.25], ["O", "4a", 0, 0, 0], ["O", "4c", 0, 0.6887, 0.25]], "relaxed_in": "r²SCAN", "starting_structure": "a calculated one from the Open Quantum Materials Database"}, "ground_state": {"method": "r²SCAN", "program": "our DFT code", "energy_above_hull_meV_per_atom": 72, "magnetic_order": "none"}, "notes_on_the_results": {"notes": ["Aligned by the mean electrostatic potential, HSE06's valence-band top lies 0.77 eV below r²SCAN's, and its conduction-band bottom 0.25 eV above r²SCAN's, whose gap is 3.66 eV with the supercell's settings. Unless it is said below, a deep level stays put while those edges move, so its depth changes by that edge's shift.", "The charges' crossing (+1/−2) lies 1.05 eV above the valence-band top. At the level (−1/−2) the hole is localised on a single O (one with 4 Ba and 1 Mg neighbours). Its energy is taken from the orbital that it empties, in the distorted cell with that orbital filled, since r²SCAN would spread it out, and moves with the valence-band top from r²SCAN to HSE06.", "At a charge of −2, its 4 nearest O (at first 1.95 to 2.02 Å away) move by 0.1 to 0.3 Å outwards. At a charge of +1, with one unpaired electron and 91% of the atoms' spin on three O, one O atom nearby moves 2.2 Å, into the empty site, and then has 1 O at 1.41 Å. At a charge of +2, with two unpaired electrons and 76% of the atoms' spin on three O, one O atom nearby moves 2.1 Å, into the empty site, and then has 1 O at 1.39 Å. At a charge of −1 the defect has the localised hole. 78% of its orbital is on one O, with 7% on one Ba nearby. The O's bond to Mg, of 1.94 Å, lengthens by 0.06 Å, and its 4 bonds to Ba, of 2.58 to 2.99 Å, lengthen by between 0.05 and 0.22 Å.", "At a charge of +4 it or the atoms near it can rearrange, but the best such structure that was found misses being stable by 0.25 eV where it comes nearest: one O atom nearby moves 1.8 Å, into the empty site, and then has 2 O at 1.43 to 1.59 Å, while one other O atom moves 1.8 Å towards the site, and 4 atoms have between them formed 2 O–O bonds of 1.43 Å.", "These energies put the crystal 72 meV per atom above its competing phases of other formulas, so it is taken as level with them, which narrows the chemical potentials' range or fixes them.", "At a charge of −1 the defect can capture an electron from the conduction-band bottom, which frees 3.10 eV. The atoms then move, by 3.9 amu^½ Å in mass-weighted distance, and give 0.88 eV to phonons, so the emission peaks at 2.22 eV. Of that relaxation, 0.44 eV is the correction for the cell's size, mostly for the ions' polarisation beyond it. The motion and its forces are only those within the cell. By the forces that set off that motion, the phonons' mean energy is 41 meV, and so the Huang–Rhys factor is 21. That makes the band 0.45 eV wide at half its height in the cold, and 0.55 eV at 300 K. The two states' parabolas cross 1.4 eV up, which is the classical barrier to capture without light. Any error in HSE06's gap passes into these energies. Stiff modes rule the phonons' mean energy, so the Huang–Rhys factor is a lower bound. In our tests in GaN, this method's emission peaks were 0.15 to 0.9 eV too low.", "Where this defect's charge is +4 or +3, an atom has left its site, or a carrier lies some way off, so the defect has no clear centre. The size correction's point charge is then put at whichever of several places, among the defect's parts, makes the correction largest. One point charge describes so extended a defect only roughly, so those energies and their levels are less sure.", "The closed shell at a charge of 0 came out unstable beside a stable open one, from whose structure it wasn't started. So a lower form or spin of it may have been missed, and its energy and levels aren't settled. By this method a hole also traps itself in the perfect crystal, by 0.39 eV, so no more than the rest of its depth binds it to the defect.", "These numbers aren't settled, and are only for information. The charges that came out stable are +2, +1, −1 and −2. With the Fermi level at the valence-band top, the formation energy came out at 3.53 eV at a charge of 0. Counted from the valence-band top, the runs put the level (+1/−1) at 0.78 eV.", "O₂ is taken as no richer than at 1000 K and 1 bar, and all else is at 0 K. With the Fermi level less than 1.95 eV below the conduction-band bottom its energy is below zero, so it would form until it had pushed the Fermi level back. No growth is in equilibrium with so unstable a crystal. Its own atoms' chemical potentials are on average 0.07 eV higher than those that are used, and one element's may be many times that, which would shift the formation energies, but not the levels.", "At a charge of +3, where it isn't stable, the last carriers may be the band's own, which only so small a cell holds near the defect. The size correction reaches 2.4 eV, so the energy at a charge of +4 is less sure. The level (+2/+1) lies inside r²SCAN's own valence band, and would leave the gap if it moved with that edge to HSE06's. Its structure at a charge of 0 isn't described here, and may differ by bonds that are broken or made. Each charge's spin was chosen at a k-point that splits degenerate levels, and in PBEsol unless another came close there, so a higher one may be the true one. Only the nearest neighbours are listed, so longer bonds may be left out. HSE06 often makes so wide a gap too narrow, by a few tenths of an eV or, in the widest, by over 2 eV, so levels may lie further from one edge or both than is given, and one just inside the true gap may be missed. The edges' error also passes into the formation energies of charged states, and of those with a shallow or localised carrier.", "The remaining notes are on the crystal's structure and ground state.", "The crystal's relaxation began in space group Pnma with 16 atoms in the primitive cell, and ended within 0.03 Å of the higher symmetry of space group Cmcm.", "Another structure of this formula, one from the Materials Project in space group P3_121, lies 17 meV per atom below the crystal."]}, "run_times": {"this_property": ["Our DFT code, r²SCAN single point (8 atoms, 80 k-points): 7 s on 4 vCPUs (Intel Xeon).", "Our DFT code, HSE06 single point with band energies (8 atoms, 48 k-points, bands at 1 k-point): 15 s on 16 vCPUs (Intel Xeon).", "Our DFT code, r²SCAN single point with band energies (8 atoms, 162 k-points, bands at 4 k-points): 9 s on 4 vCPUs (Intel Xeon).", "Our DFT code, r²SCAN DFPT Γ-point phonons, permittivity and Born charges with their ground state (8 atoms, 80 k-points, further k-points of its own for the field's response): 12 s on 16 vCPUs (AMD EPYC).", "pydefect, finite-size charge corrections, 47 runs: 1 to 4 s each on 4 vCPUs (AMD EPYC), summing to 1.8 min.", "Its runs, timed or not, include those on the perfect crystal, and any on an element, but not those behind its hull of competing phases."]}}